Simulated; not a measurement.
{"formula": "CdBeO2", "space_group": "Pna2_1", "property": "spin–orbit splittings at the band edges", "method": {"name": "r²SCAN with spin–orbit coupling", "program": "dft", "known_error": "In our tests on 11 semiconductors with no atom heavier than tellurium, r²SCAN's split-off energies were typically 5% under the measured ones (in Carrier and Wei, arXiv:cond-mat/0403409), while its gaps are usually too narrow, and its spin splittings have had only one test against measurement (Sakano et al., arXiv:1205.3005)."}, "notes": ["The bands, and so the gap, were made self-consistent with spin–orbit coupling, with no atom moved.", "Coordinates of k are in the reciprocal axes of the conventional cell.", "The remaining notes are on the crystal's structure and ground state.", "The gap of an oxide of Zn, Cd, In or tetravalent Sn in r²SCAN is often half the real one."], "structure": {"cell": {"a": 5.225, "b": 6.414, "c": 5.013}, "sites": [["Cd", "4a", 0.0908, 0.1221, 0], ["Be", "4a", 0.0632, 0.6252, 0.0069], ["O", "4a", 0.0272, 0.5759, 0.3282], ["O", "4a", 0.1252, 0.1712, 0.4382]], "relaxed_in": "r²SCAN", "starting_structure": "a calculated one from the Alexandria database"}, "values": {"r²SCAN_gap_without_the_coupling_eV": 1.91, "r²SCAN_gap_with_the_coupling_eV": 1.91, "valence_top_at": "zone-boundary point k = (0, 0.5, 0.5)", "conduction_bottom_at": "Γ", "valence_spin_splitting_meV": 0, "conduction_spin_splitting_meV": 0, "conduction_spin_splitting_coefficient_α_eV_Å": "under 0.05"}, "ground_state": {"method": "r²SCAN", "program": "dft", "energy_above_hull_meV_per_atom": 90, "magnetic_order": "none"}, "notes_on_the_results": {"notes": ["Without the coupling, neither edge is a threefold level that lies clear of the other bands, so no split-off energy is given.", "Spins at the valence edge: the band's two branches lie within 1 meV of each other. At the zone-boundary point k = (0, 0.5, 0.5) the level is fourfold, or nearly, so no one linear coefficient describes it.", "Spins at the conduction edge: the band's two branches lie within 1 meV of each other. Near Γ they have no splitting that is linear in k, or one with a coefficient under 0.05 eV Å. The fit gives about 0.006, which is too small to be resolved here."]}, "run_times": {"this_property": ["r²SCAN+SOC single point with band energies (16 atoms, 72 k-points, with a search for the band edges over many further k-points): 33 s on 16 vCPUs (AMD EPYC)."]}}